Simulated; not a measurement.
{"formula": "C10H18O6Zn", "space_group": "P2_1/c", "property": "orbital make-up of the electronic states", "method": {"name": "r²SCAN+rVV10, with Löwdin's projections of the states", "program": "our DFT code", "known_error": "In our tests on 61 crystals, our DFT code and VASP agreed within 0.05 eV on a centre and 1 point on a share nine times in ten, but another choice of orbitals often changes a share by 10 to 60% of itself, and typically moves a centre by 0.1 eV, or by 0.3 for an early metal's d and 0.7 for a metal's p."}, "notes": ["Our DFT code projects the states on free atoms' orbitals, made orthogonal by Löwdin's method, and our own script averages over energy, so counts and shares are approximate.", "A shell's centre is the mean energy of the middle 80% of its filled states, over all its element's atoms, and its marks are the means around their 10% and 90% points. Its count includes its share of the bonds, so a formally empty shell has one too.", "What a shell has below the lowest energy that is counted, as in the 2s bands of N, O and F, is left out, so its count can be short.", "In our tests against measurement (in arXiv:1505.05245 and arXiv:2007.11150), r²SCAN put the d states of Zn and Cd 1.6 to 3.2 eV too high.", "Energies are from the valence-band top, and states are counted down to −12 eV, or −17 for Zn 3d. A shell may have gaps between its marks, so its centre is a mean and needn't be a level. Weight in a distant band can pull a mark far out, and the centre too.", "The shares of the highest filled and the lowest empty state are means over any states that are degenerate with them. Those within 0.3 eV can differ, since a flatter band nearby can outweigh that state.", "The rest of the states lies in shells that aren't named, such as most elements' outer s, or in no orbital, as between the atoms. Most metals' empty p shells aren't projected on, so their neighbours' counts and shares take in part of that weight.", "The remaining notes are on the crystal's structure and ground state.", "In a crystal of molecules, the gap in r²SCAN+rVV10 was typically 35 to 45% narrower than by G₀W₀ in our tests."], "values": {"filled_shells": {"Zn 3d": {"electrons_per_atom": 10.0, "centre_eV": -3.91, "lower_mark_eV": -5.6, "upper_mark_eV": -2.1}, "H 1s": {"electrons_per_atom": 0.6, "centre_eV": -5.39, "lower_mark_eV": -8.3, "upper_mark_eV": -3.3}, "C 2p": {"electrons_per_atom": 2.7, "centre_eV": -4.93, "lower_mark_eV": -7.9, "upper_mark_eV": -1.3}, "O 2p": {"electrons_per_atom": 4.9, "centre_eV": -3.93, "lower_mark_eV": -7.8, "upper_mark_eV": -0.6}}, "shares_within_0.3_eV_of_the_valence_band_top_percent": {"O 2p": 51, "C 2p": 37, "Zn 3d": 8, "H 1s": 2, "the rest": 2}, "shares_within_0.3_eV_of_the_conduction_band_bottom_percent": {"C 2p": 59, "O 2p": 26, "H 1s": 10, "the rest": 4}, "shares_of_the_highest_filled_state_percent": {"O 2p": 62, "C 2p": 21, "Zn 3d": 13, "H 1s": 1, "the rest": 2}, "shares_of_the_lowest_empty_state_percent": {"C 2p": 56, "O 2p": 25, "H 1s": 13, "the rest": 5}}, "structure": {"cell": {"a": 10.657, "b": 5.273, "c": 10.959, "beta": 105.7}, "sites": [["Zn", "2a", 0, 0, 0], ["H", "4e", 0.0664, 0.2147, 0.7304], ["H", "4e", 0.0899, 0.0388, 0.6235], ["H", "4e", 0.2572, 0.555, 0.8963], ["H", "4e", 0.2904, 0.1649, 0.2896], ["H", "4e", 0.3422, 0.6472, 0.2879], ["H", "4e", 0.3577, 0.0369, 0.6593], ["H", "4e", 0.4093, 0.1105, 0.4368], ["H", "4e", 0.4196, 0.0468, 0.0689], ["H", "4e", 0.4661, 0.7215, 0.212], ["C", "4e", 0.2393, 0.1728, 0.9474], ["C", "4e", 0.2689, 0.6791, 0.6067], ["C", "4e", 0.3053, 0.1259, 0.3904], ["C", "4e", 0.3152, 0.0169, 0.0434], ["C", "4e", 0.3662, 0.6562, 0.1972], ["O", "4e", 0.0643, 0.2106, 0.6408], ["O", "4e", 0.1164, 0.1576, 0.9021], ["O", "4e", 0.1498, 0.7321, 0.5927]], "relaxed_in": "r²SCAN+rVV10", "starting_structure": "a measured one from the Crystallography Open Database"}, "ground_state": {"method": "r²SCAN+rVV10", "program": "our DFT code", "energy_above_hull_meV_per_atom": 114, "magnetic_order": "none"}, "run_times": {"this_property": ["Our DFT code, r²SCAN+rVV10 single point with density of states (70 atoms, 45 k-points, 396-point k-mesh for the density of states): 94 s on 16 vCPUs (AMD EPYC)."]}}